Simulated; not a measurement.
{"formula": "GaSe", "space_group": "P6_3mc", "property": "point defect", "of": {"defect": "Se vacancy", "site": ["Se", "2b", "1/3", "2/3", 0.6116]}, "method": {"name": "HSE06 supercell at one k-point, with the atoms held where r²SCAN+rVV10 left them after a search in PBEsol, and corrected for its size", "program": "VASP 6.6.1, with our DFT code for the band gap and the permittivities, and pydefect 0.10.1 for the correction", "known_error": "Seven anion vacancies' levels were 0.5 eV from measured ones on average."}, "notes": ["Only the nearest neighbours are listed, so longer bonds may be left out.", "The remaining notes are on the crystal's structure and ground state.", "The gap in r²SCAN+rVV10 is typically 20 to 30% too narrow, by our tests."], "caution": "Some of these results are doubtful; see the notes after them.", "structure": {"cell": {"a": 3.755, "c": 32.175}, "sites": [["Ga", "2a", 0, 0, 0], ["Ga", "2a", 0, 0, 0.0756], ["Ga", "2b", "1/3", "2/3", 0.2496], ["Ga", "2b", "1/3", "2/3", 0.3252], ["Se", "2a", 0, 0, 0.2137], ["Se", "2a", 0, 0, 0.3612], ["Se", "2b", "1/3", "2/3", 0.464], ["Se", "2b", "1/3", "2/3", 0.6116]], "relaxed_in": "r²SCAN+rVV10", "starting_structure": "a measured one from the Crystallography Open Database"}, "values": {"host_band_gap_eV": 1.86, "stable_charges": [0, -1, -2], "transition_levels": [{"charges": "0/-1", "above_valence_band_eV": 1.19, "below_conduction_band_eV": 0.67}, {"charges": "-1/-2", "above_valence_band_eV": 1.49, "below_conduction_band_eV": 0.37}]}, "ground_state": {"method": "r²SCAN+rVV10", "program": "our DFT code", "energy_above_hull_meV_per_atom": 0, "magnetic_order": "none"}, "notes_on_the_results": {"notes": ["Charges from +2 to −2 were calculated, in a supercell of 144 atoms whose images lie 11.3 Å apart. There, at one mean-value k-point, away from Γ, VASP relaxed 17 defect structures with PBEsol, and then, with r²SCAN+rVV10, the best at each charge that the defect held. A relaxation stops, often at its first step in the second functional, once it is predicted to gain under 4 meV more in the first or 8 meV in the second, and that gain is counted. One that runs out of steps may have up to 50 meV left. The size correction (after Kumagai and Oba) uses a static permittivity taken as 6.0 to 10.3 by axis. In our DFT code's perturbation theory with r²SCAN a polar vibration is too near zero in frequency to fix the permittivity, and that vibration is taken as real and very soft. Of three sites it is on the one that is lowest at a charge of 0, by 0.00 and 0.00 eV in PBEsol. Its other charges were started only there, and on another site its levels may differ. Of the four sites that Se has, only three were calculated.", "VASP then ran HSE06 on three of the defect's structures and on the perfect cell, with the atoms held. Those are the states that were stable in r²SCAN or might become so, and the hybrid hasn't tested any other charge. The valence-band top is the perfect cell's highest level, moved by r²SCAN's step from its k-point to the true top, and the gap of 1.9 eV is HSE06's by our DFT code.", "As the Fermi level rises through the gap, the defect's charge goes from 0 to −1, then −2. (0/−1) lies 1.19 eV above the valence-band top and 0.67 eV below the conduction-band bottom. (−1/−2) lies 1.49 eV above the valence-band top and 0.37 eV below the conduction-band bottom. No positive state was found to be stable in the gap.", "Counting from the valence-band top, the study from r²SCAN+rVV10's energies, in the same gap, has (0/−1) at 1.04 eV; (−1/−2) at 1.25 eV.", "At a charge of 0, its 3 nearest Ga (at first 2.46 Å away) move about 0.25 Å inwards. At a charge of −1, with one unpaired electron and 43% of the atoms' spin on two Ga, its 3 nearest Ga (at first 2.46 Å away) move by 0.3 to 0.6 Å inwards. At a charge of −2, one Ga atom nearby moves 1.0 Å towards the site, and then has 3 Ga at 2.47 to 2.57 Å and 2 Se at 2.92 Å."]}, "run_times": {"this_property": ["Our DFT code, r²SCAN single point, 2 runs (16 atoms): 11 s (36 k-points) and 18 s (200 k-points) on 4 vCPUs (AMD EPYC).", "Our DFT code, r²SCAN single point with band energies, 2 runs (16 atoms, 36 k-points): 21 s (bands at 42 k-points) and 29 s (bands at 3 k-points) on 4 vCPUs.", "Our DFT code, HSE06 single point with band energies (16 atoms, 49 k-points, bands at 3 k-points): 3.7 min on 16 vCPUs (Intel Xeon).", "Our DFT code, r²SCAN single point with band energies (16 atoms, 64 k-points, bands at 4 k-points): 18 s on 4 vCPUs (Intel Xeon 6975P-C).", "Our DFT code, r²SCAN DFPT Γ-point phonons, permittivity and Born charges with their ground state (16 atoms, 64 k-points, 288-point k-mesh for the density and further k-points of its own for the field's response): 3.0 min on 16 vCPUs (AMD EPYC).", "pydefect, finite-size charge corrections, 15 runs: 2 to 4 s each on 4 vCPUs, summing to 36 s.", "Its runs, timed or not, include those on the perfect crystal, and the semilocal search for the defect's structures."]}}